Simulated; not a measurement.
{"material": "amorphous Ga₃₀In₂₉Sn₂₉Zn₁₂ oxide", "nominal_atomic_percent": {"Ga": 11.61, "In": 11.22, "O": 61.32, "Sn": 11.22, "Zn": 4.64}, "how_its_cells_were_made": "The learned potential PET-MAD-S 1.6 cooled 6 melts of about 98 atoms (starting temperature 3600 to 4200 K) at 78 to 93 K/ps, with its pressure corrected to DFT's, to 45% of their starting temperature, and then to 300 K in a few ps. VASP, in r²SCAN+rVV10 without spin, then relaxed each glass's atoms and volume at 0 K. Springs kept the hot anions from pairing. So fast a quench leaves more disorder than a real glass has, and the composition may really crystallise or unmix.", "cell": "Number 3 of 6. One cell's values scatter about the glass's.", "atoms_in_the_cell": {"Ga": 11, "In": 11, "O": 60, "Sn": 11, "Zn": 5}, "structure": {"method": "A learned potential's quench, last relaxed in r²SCAN+rVV10 by our DFT code.", "cubic_cell_side_angstrom": 10.621, "positions_angstrom": {"Ga": [[8.72, 6.44, 2.94], [0.48, 2.72, 0.6], [2.54, 3.6, 9.02], [6.16, 0.99, 2.98], [8.31, 1.26, 0.31], [5.66, 4.21, 6.43], [2.96, 5.15, 4.73], [1.21, 7.61, 4.84], [0.85, 6.62, 1.6], [5.82, 8.22, 6.95], [1.71, 2.48, 6.3]], "In": [[3.56, 7.55, 2.18], [10.28, 5.17, 7.81], [3.94, 0.87, 8.89], [0.77, 9.95, 0.42], [8.61, 10.31, 5.62], [8.84, 9.37, 2.53], [8.24, 3.23, 4.85], [0.72, 0.9, 3.69], [6.15, 8.36, 3.72], [7.72, 2.95, 8.31], [5.5, 5.68, 9.81]], "O": [[10.28, 5.09, 1.55], [7.34, 10.36, 3.72], [3.99, 4.83, 6.26], [8.73, 4.31, 6.71], [4.53, 1.72, 2.27], [6.82, 9.74, 6.55], [5.1, 4.41, 1.09], [3.67, 5.06, 9.18], [4.75, 9.37, 2.26], [1.23, 6.11, 3.55], [9.94, 7.59, 2.15], [2.59, 6.69, 5.67], [2.59, 5.84, 1.44], [2.05, 7.43, 8.5], [7.76, 1.62, 6.14], [7.39, 7.17, 7.18], [9.6, 9.73, 7.39], [4.79, 7.25, 8.12], [2.36, 1.15, 4.99], [9.37, 2.6, 1.18], [10.02, 2.49, 3.97], [6.81, 2.76, 3.25], [5.09, 6.54, 3.23], [1.55, 4.01, 10.5], [9.29, 5.12, 4.18], [1.66, 0.32, 1.98], [6.93, 9.07, 9.45], [1.03, 9.8, 8.95], [4.13, 10.33, 7.1], [6.26, 4.43, 8.11], [3.68, 2.48, 10.41], [9.97, 7.13, 8.88], [7.2, 8.3, 1.77], [1.54, 9.15, 6.05], [9.39, 10.38, 0.81], [1.75, 8.13, 0.8], [4.92, 0.32, 4.55], [10.49, 7.01, 6.18], [1.6, 4.62, 7.66], [0.8, 1.35, 10.08], [6.66, 4.85, 4.97], [0.08, 1.83, 6.8], [8.67, 1.23, 9.09], [1.5, 3.02, 2.26], [3.85, 4.09, 3.45], [8.03, 7.55, 4.27], [4.85, 8.28, 5.37], [1.61, 3.85, 5.03], [6.65, 0.57, 1.02], [4.02, 10.04, 10.37], [7.58, 5.25, 2.08], [7.54, 6.05, 10.15], [7.22, 3.0, 10.5], [5.13, 2.58, 5.75], [4.74, 7.46, 0.26], [2.47, 8.64, 3.74], [10.06, 9.97, 4.17], [9.46, 4.04, 9.37], [5.86, 1.52, 8.35], [2.7, 2.2, 7.83]], "Sn": [[5.86, 4.67, 3.04], [5.81, 0.84, 6.45], [8.07, 7.57, 8.98], [0.31, 4.22, 3.47], [5.89, 9.19, 0.53], [3.12, 3.93, 1.3], [3.16, 6.13, 7.53], [0.49, 8.37, 7.61], [8.56, 4.43, 0.49], [10.46, 0.74, 8.39], [3.35, 9.72, 5.29]], "Zn": [[3.51, 0.2, 1.65], [8.35, 6.2, 5.75], [5.51, 2.4, 0.49], [3.19, 8.18, 9.85], [3.94, 2.17, 4.2]]}}, "density": {"method": "The volume that VASP's r²SCAN+rVV10 gave after the learned potential's quench.", "known_error": "It was 4% from the measured density (root mean square) in 45 oxide glasses and dense films.", "g_per_cm3": 6.41}, "thermal_conductivity": {"method": "Calculated by the harmonic theory of Allen and Feldman, in r²SCAN+rVV10 without spin, by our plane-wave PAW DFT code. That relaxed the cell's atoms again at its volume, to 0.003 eV/Å, and found its force constants by perturbation theory, at 500 eV and Γ. They were interpolated to 4×4×4 wavevectors, with the long-ranged forces of the Born charges. A mode's diffusivity sums its couplings to the others by the heat flux, and we gave that sum's delta function a Gaussian's standard deviation of 1.1 meV, which is four spacings of the lower half of the modes. The modes have Bose–Einstein statistics, and the structure is frozen at every temperature. Anharmonicity, the long free paths of sound waves, any electrons' heat and a film's interfaces are left out.", "known_error": "It usually reads low, and it failed its check on films. For about 55 bulk oxide glasses at room temperature, it gave a median 0.8 of the measured value, and 0.65 to 1.1 for eight in ten. About a quarter of those were measured as diffusivities, which we multiplied by our own heat capacities. For 19 oxide and nitride films the median was 0.8 too, but that range was 0.5 to 1.6, and it predicted the changes between one laboratory's films no better than assuming none. In–Zn and In–Ga–Zn oxides read 0.45 to 0.75, and no oxide of Hf or Zr could be checked. Other temperatures are nearly unchecked, and the cold values can be much lower still, as Si₃N₄'s was at 100 K.", "at_300_k_w_per_m_k": 0.833, "along_x_y_and_z_at_300_k_w_per_m_k": [0.851, 0.83, 0.818], "by_temperature_w_per_m_k": {"100 K": 0.453, "150 K": 0.604, "200 K": 0.709, "250 K": 0.782, "300 K": 0.833, "400 K": 0.895, "500 K": 0.929, "600 K": 0.949}}, "dielectric_response": {"method": "Perturbation theory in r²SCAN+rVV10 by our DFT code, on a shifted 2×2×2 mesh, with the ions' part from the harmonic modes at Γ. One soft mode can dominate that part in a cell.", "known_error": "These weren't themselves checked against measurements. In 356 oxide cells both constants were a median 2% above those of a method in VASP, whose static constant erred by about 25% against measured oxides. That one was 1.6 to 1.8 times too high for five of nine films with much La or Zr, and only 0.4 to 0.6 of the four highest measured constants, those of Nb₂O₅, SrTa₂O₆, LaLuO₃ and a bismuth borate.", "electronic_dielectric_constant": 4.24, "static_dielectric_constant": 15.5, "mean_born_charges_e": {"Ga": 3.04, "In": 3.33, "O": -2.09, "Sn": 4.01, "Zn": 2.26}}, "run_times": ["r²SCAN+rVV10 relaxation, perturbation theory with a field and Allen–Feldman sums in our DFT code (98 atoms): 559 s on 16 vCPUs (AMD EPYC)."]}